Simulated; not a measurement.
{"material": "amorphous Si₇₈Al₂₂ oxynitride with 76% N", "nominal_atomic_percent": {"Al": 9.28, "N": 43.93, "O": 13.87, "Si": 32.92}, "how_its_cells_were_made": "The learned potential PET-MAD-S 1.6 cooled 6 melts of about 102 atoms (starting temperature 3800 to 4200 K) at 84 to 92 K/ps, with its pressure corrected to DFT's, to 45% of their starting temperature, and then to 300 K in a few ps. VASP, in r²SCAN+rVV10 without spin, then relaxed each glass's atoms and volume at 0 K. Springs kept the hot anions from pairing. So fast a quench leaves more disorder than a real glass has, and the composition may really crystallise or unmix.", "cell": "Number 4 of 6. One cell's values scatter about the glass's.", "atoms_in_the_cell": {"Al": 9, "N": 45, "O": 14, "Si": 34}, "structure": {"method": "A learned potential's quench, last relaxed in r²SCAN+rVV10 by our DFT code.", "cubic_cell_side_angstrom": 10.437, "positions_angstrom": {"Al": [[10.17, 4.43, 7.36], [1.01, 10.39, 6.01], [3.67, 10.27, 5.56], [4.0, 3.74, 2.0], [8.76, 1.79, 9.99], [8.3, 9.67, 1.17], [4.3, 6.35, 7.44], [6.17, 0.74, 5.7], [7.46, 3.59, 5.36]], "N": [[5.81, 7.44, 0.78], [2.36, 1.1, 5.67], [9.94, 4.49, 0.93], [3.39, 6.23, 10.43], [2.68, 5.06, 2.44], [8.01, 2.66, 0.98], [7.68, 1.48, 8.42], [4.93, 9.59, 2.51], [1.09, 1.85, 0.97], [1.58, 4.49, 10.13], [6.72, 10.39, 0.39], [9.07, 10.29, 9.88], [4.1, 3.48, 0.15], [1.26, 3.44, 7.22], [6.85, 5.31, 5.09], [9.61, 8.62, 7.55], [3.14, 3.88, 5.21], [7.46, 5.41, 2.21], [2.73, 2.58, 3.16], [10.11, 9.61, 5.0], [7.85, 6.34, 7.53], [1.43, 9.57, 9.49], [3.33, 7.79, 2.03], [8.12, 2.85, 3.8], [0.81, 6.9, 1.07], [8.53, 7.85, 1.23], [5.09, 10.03, 6.57], [10.04, 5.95, 6.21], [6.87, 8.92, 8.43], [0.17, 1.49, 3.67], [0.42, 4.27, 4.17], [2.16, 10.43, 2.07], [3.6, 4.74, 8.03], [9.13, 3.01, 6.21], [7.96, 0.29, 6.04], [10.14, 2.72, 9.24], [0.0, 0.75, 7.52], [2.01, 8.9, 6.78], [4.08, 8.17, 8.61], [7.69, 5.47, 10.26], [10.25, 5.92, 8.76], [8.31, 0.31, 2.68], [3.05, 8.98, 4.45], [2.36, 1.59, 9.12], [3.99, 0.69, 0.33]], "O": [[9.66, 6.71, 3.41], [5.59, 7.32, 6.59], [6.76, 4.03, 8.23], [3.11, 6.55, 6.21], [7.85, 8.01, 5.46], [4.7, 1.3, 4.72], [4.99, 1.99, 8.48], [5.65, 6.96, 3.41], [5.54, 6.2, 8.88], [10.31, 9.19, 2.42], [6.35, 2.47, 6.3], [5.27, 4.23, 3.09], [5.92, 1.64, 2.26], [1.43, 6.88, 4.47]], "Si": [[8.25, 4.35, 1.07], [8.83, 1.43, 6.97], [2.46, 6.46, 1.48], [3.92, 2.02, 9.7], [7.36, 6.67, 1.02], [2.18, 0.55, 0.28], [8.82, 9.22, 6.02], [10.25, 9.78, 8.71], [2.11, 4.19, 3.75], [5.04, 7.9, 2.24], [7.57, 1.86, 2.45], [2.65, 4.18, 6.79], [2.5, 8.87, 8.37], [3.29, 2.18, 4.79], [4.71, 7.15, 9.98], [2.39, 7.77, 5.43], [0.52, 3.28, 0.23], [9.51, 6.87, 7.58], [9.99, 7.6, 2.07], [0.32, 5.67, 10.36], [5.37, 0.35, 1.36], [6.38, 2.52, 7.96], [6.29, 5.42, 3.44], [7.07, 5.52, 8.76], [1.0, 2.12, 8.25], [1.51, 1.48, 2.57], [9.77, 2.88, 4.36], [3.19, 4.67, 9.74], [7.08, 6.7, 6.05], [7.34, 10.21, 9.28], [0.06, 5.98, 4.6], [3.18, 9.3, 2.8], [5.53, 8.79, 7.55], [9.76, 10.35, 3.5]]}}, "density": {"method": "The volume that VASP's r²SCAN+rVV10 gave after the learned potential's quench.", "known_error": "It was 4% from the measured density (root mean square) in 45 oxide glasses and dense films.", "g_per_cm3": 3.0}, "thermal_conductivity": {"method": "Calculated by the harmonic theory of Allen and Feldman, in r²SCAN+rVV10 without spin, by our plane-wave PAW DFT code. That relaxed the cell's atoms again at its volume, to 0.003 eV/Å, and found its force constants by perturbation theory, at 500 eV and Γ. They were interpolated to 4×4×4 wavevectors, with the long-ranged forces of the Born charges. A mode's diffusivity sums its couplings to the others by the heat flux, and we gave that sum's delta function a Gaussian's standard deviation of 1.7 meV, which is four spacings of the lower half of the modes. The modes have Bose–Einstein statistics, and the structure is frozen at every temperature. Anharmonicity, the long free paths of sound waves, any electrons' heat and a film's interfaces are left out.", "known_error": "It usually reads low, and it failed its check on films. For about 55 bulk oxide glasses at room temperature, it gave a median 0.8 of the measured value, and 0.65 to 1.1 for eight in ten. About a quarter of those were measured as diffusivities, which we multiplied by our own heat capacities. For 19 oxide and nitride films the median was 0.8 too, but that range was 0.5 to 1.6, and it predicted the changes between one laboratory's films no better than assuming none. In–Zn and In–Ga–Zn oxides read 0.45 to 0.75, and no oxide of Hf or Zr could be checked. Other temperatures are nearly unchecked, and the cold values can be much lower still, as Si₃N₄'s was at 100 K.", "cautions": ["Some of these results are doubtful; see the notes after them."], "at_300_k_w_per_m_k": 1.36, "along_x_y_and_z_at_300_k_w_per_m_k": [1.37, 1.46, 1.26], "by_temperature_w_per_m_k": {"100 K": 0.489, "150 K": 0.799, "200 K": 1.04, "250 K": 1.22, "300 K": 1.36, "400 K": 1.55, "500 K": 1.66, "600 K": 1.73}, "notes_on_the_results": {"cautions": ["In this cell, halving or doubling the Gaussian changes the value at 100 K by 13%."]}}, "dielectric_response": {"method": "Perturbation theory in r²SCAN+rVV10 by our DFT code, on a shifted 2×2×2 mesh, with the ions' part from the harmonic modes at Γ. One soft mode can dominate that part in a cell.", "known_error": "These weren't themselves checked against measurements. In 356 oxide cells both constants were a median 2% above those of a method in VASP, whose static constant erred by about 25% against measured oxides. That one was 1.6 to 1.8 times too high for five of nine films with much La or Zr, and only 0.4 to 0.6 of the four highest measured constants, those of Nb₂O₅, SrTa₂O₆, LaLuO₃ and a bismuth borate.", "electronic_dielectric_constant": 3.8, "static_dielectric_constant": 8.64, "mean_born_charges_e": {"Al": 2.77, "N": -2.38, "O": -2.05, "Si": 3.26}}, "run_times": ["r²SCAN+rVV10 relaxation, perturbation theory with a field and Allen–Feldman sums in our DFT code (102 atoms): 372 s on 16 vCPUs (AMD EPYC)."]}